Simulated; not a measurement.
{"formula": "HfNiP", "space_group": "P6_3/mmc", "property": "optical response and colour of a metal", "method": {"name": "r²SCAN", "program": "dft", "known_error": "In our tests on 21 metals, its reflectance near 633 nm missed the measured one by 4 percentage points in the median, but by 19 to 28 in copper, TiN and AuAl₂, and in an earlier test by 38 in VN."}, "notes": ["The spectrum is that of independent particles, without local fields or spin–orbit coupling. The free electrons' damping isn't calculated, but taken as 0.1 eV. The transitions between bands are smeared by 0.1 eV, and their lifetimes, which would smooth peaks and dips, are left out.", "A reflectance is a flat surface's at normal incidence, and the colour is that of its mirror reflection in daylight. They and ε are means over polarisations. The film is free-standing and has that mean ε, and the sunlight is AM1.5G. The sphere is far smaller than the wavelength, and a value for a range is a mean over photon energy.", "The lowest plasmon is taken as the first energy at which ε₁ rises through zero with an ε₂ under 2, or under 5 if that zero is sharp. The strongest peak of energy loss can lie far higher. Over 8 eV ε₁ often grazes zero, so the plasmon can be many eV wide, and another zero could have counted. Its energy hasn't been tested against measurement."], "values": {"unscreened_plasma_energy_of_free_electrons_eV": 4.06, "polarisation_of_plasmon_and_onset": "none, as they are those of the mean ε", "lowest_plasmon_eV": 20.25, "interband_onset_eV": null, "reflectance_percent": {"450 nm": 42, "550 nm": 41, "633 nm": 42, "650 nm": 42}, "permittivity_at_633_nm": {"ε1": 6.3, "ε2": 13}, "interband_ε2": {"0.5 eV": 43, "0.75 eV": 20, "1 eV": 14, "1.25 eV": 16, "1.5 eV": 16, "2 eV": 13, "3 eV": 13, "5 eV": 12}, "colour_CIELAB": {"L*": 70, "a*": 0, "b*": -1, "C*": 1}, "sunlight_absorbed_by_an_opaque_piece_percent": 52, "daylight_through_a_10_nm_film_percent": 32, "width_of_hyperbolic_range_eV": 0.0, "absorption_of_a_small_sphere_in_water_um2_per_um3": {"400 to 700 nm": 13, "700 to 1350 nm": 7.7}, "mean_interband_ε2_from_800_to_2500_nm": 20}, "structure": {"cell": {"a": 3.708, "c": 14.448}, "sites": [["Hf", "2a", 0, 0, 0], ["Hf", "2b", 0, 0, 0.25], ["Ni", "4f", "1/3", "2/3", 0.1234], ["P", "4f", "1/3", "2/3", 0.6265]], "relaxed_in": "r²SCAN", "starting_structure": "a calculated one from the Alexandria database"}, "ground_state": {"method": "r²SCAN", "program": "dft", "energy_above_hull_meV_per_atom": 0, "magnetic_order": "none"}, "notes_on_the_results": {"notes": ["The free electrons' plasma energy is 4.06 eV (4.0 across c and 4.1 along c). The mean ε₁ first rises through zero at 1.09 eV, but with an ε₂ of 14 that is too damped to count as a plasmon. The lowest zero that is sharp, or has little loss, is the plasmon at 20.25 eV.", "The mean ε₂ of the transitions between bands is already over 1 at 0.3 eV, the lowest energy that is looked at, so no onset is given. A clear window, in which it stays under 1 just above the plasmon, is looked for only where the plasmon lies under 5 eV.", "Between 0.5 and 5 eV, a small sphere of it in water absorbs with its most prominent peak at 1.19 eV, where its cross-section for each volume is 9.2 μm² per μm³ and ε is −3.4 + 7.3i for the polarisation that absorbs most. By 5 eV that cross-section has risen further, to 36. The sphere's plasmon needs ε₁ near −3.5 and a small ε₂.", "From 5.36 eV to 7.35 eV, ε₁ is negative for one polarisation and positive for another, and that is the widest of several such stretches. But to count as hyperbolic it has to be larger in size than ε₂ in both, and no such range is 0.05 eV wide. Within that stretch it comes nearest at 6.56 eV, where ε is −1.8 + 8.3i across c and 3.4 + 9.7i along c."]}, "run_times": {"this_property": ["r²SCAN single point with independent-particle optics (12 atoms, 432 k-points, 194 bands, k·p interpolation between the k-points): 2.0 min on 4 vCPUs (Intel Xeon)."]}}